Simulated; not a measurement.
{"series": "Loss of NH2 from Hf(NH2)2Z2 as a radical, in the gas", "what_changes": "the ligand Z, which stays", "about": "These values are gathered from the members' own records, and the series may have further members that aren't given here. A pair of members is compared in the methods that have both. The methods disagree on it if two put it in opposite orders, each by more than any stated margin, and it's otherwise too close to tell if one is within that margin. Signs are counted likewise. A percentage is null where the mean size is within the margin. Agreement between methods doesn't show that they're right.", "quantities": [{"quantity": "the reaction's enthalpy at 298 K, in kJ/mol", "methods_and_checks": ["Single points, in Gaussian bases, on PBE0-D3(BJ) structures, with shared vibrational and spin–orbit terms. CCSD(T) is in a triple-zeta basis, with MP2's correction to quadruple zeta. A member may never have been made. The check that follows covers only the members that are marked as within it. On 30 measured transition metals' bond enthalpies (nearly all to F, Cl or methyl, and none of them to Zr or Hf), ωB97M-V is off by a mean of 18 kJ/mol (4.8%), and passes the marks that were set beforehand."], "members": [{"member": "HfCp2(NH2)2 (Z = Cp)", "ωB97M-V": 364.6, "PBE0-D3(BJ)": 346.8, "r²SCAN-D4": 343.0, "ωB97M(2)": 366.6, "CCSD(T)": 363.1}, {"member": "HfCl2(NH2)2 (Z = Cl)", "ωB97M-V": 444.2, "PBE0-D3(BJ)": 431.2, "r²SCAN-D4": 425.3, "ωB97M(2)": 445.2, "CCSD(T)": 442.5}, {"member": "Hf(NH2)2(NMe2)2 (Z = NMe2, dimethylamido)", "ωB97M-V": 446.5, "PBE0-D3(BJ)": 425.3, "r²SCAN-D4": 418.8, "ωB97M(2)": 444.5, "CCSD(T)": 439.2}], "agreement": {"margin": 4.0, "all methods": {"on_each_member's_sign": {"agree": 3, "disagree": 0}, "on_each_pair's_order": {"agree": 2, "disagree": 0, "too_close_to_tell": 1}}, "PBE0-D3(BJ) against ωB97M-V": {"on_each_member's_sign": {"agree": 3, "disagree": 0}, "on_each_pair's_order": {"agree": 2, "disagree": 0, "too_close_to_tell": 1}, "mean_difference": -17.3, "mean_absolute_difference_as_percent_of_the_mean_size": 4.1, "mean_absolute_difference_in_changes_between_members_as_percent_of_their_mean_size": 10.0}, "r²SCAN-D4 against ωB97M-V": {"on_each_member's_sign": {"agree": 3, "disagree": 0}, "on_each_pair's_order": {"agree": 2, "disagree": 0, "too_close_to_tell": 1}, "mean_difference": -22.7, "mean_absolute_difference_as_percent_of_the_mean_size": 5.4, "mean_absolute_difference_in_changes_between_members_as_percent_of_their_mean_size": 10.7}, "ωB97M(2) against ωB97M-V": {"on_each_member's_sign": {"agree": 3, "disagree": 0}, "on_each_pair's_order": {"agree": 2, "disagree": 0, "too_close_to_tell": 1}, "mean_difference": 0.333, "mean_absolute_difference_as_percent_of_the_mean_size": 0.4, "mean_absolute_difference_in_changes_between_members_as_percent_of_their_mean_size": 4.9}, "CCSD(T) against ωB97M-V": {"on_each_member's_sign": {"agree": 3, "disagree": 0}, "on_each_pair's_order": {"agree": 2, "disagree": 0, "too_close_to_tell": 1}, "mean_difference": -3.5, "mean_absolute_difference_as_percent_of_the_mean_size": 0.8, "mean_absolute_difference_in_changes_between_members_as_percent_of_their_mean_size": 7.1}}}, {"quantity": "the length of the bond that breaks, in Å", "methods_and_checks": ["Relaxed in PBE0-D3(BJ), in the DFT code. On 33 measured gas-phase bond lengths, PBE0-D3(BJ) is off by a mean of 0.009 Å (0.5%), and passes the marks that were set beforehand."], "members": [{"member": "HfCp2(NH2)2 (Z = Cp)", "PBE0-D3(BJ)": 2.066}, {"member": "HfCl2(NH2)2 (Z = Cl)", "PBE0-D3(BJ)": 1.999}, {"member": "Hf(NH2)2(NMe2)2 (Z = NMe2, dimethylamido)", "PBE0-D3(BJ)": 2.044}]}]}